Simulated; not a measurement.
{"series": "Fluorite oxides with 2 Ca on cation sites and 4 Ta on cation sites, in a cell of 32 formula units, stress-free", "what_changes": "the host", "about": "These values are gathered from the members' own records, and the series may have further members that aren't given here. A pair of members is compared in the methods that have both. The methods disagree on it if two put it in opposite orders, each by more than any stated margin, and it's otherwise too close to tell if one is within that margin. Signs are counted likewise. A percentage is null where the mean size is within the margin. Agreement between methods doesn't show that they're right.", "quantities": [{"quantity": "the monoclinic (P2₁/c) phase's energy over the polar phase's, in meV per formula unit", "methods_and_checks": ["DFT, from structures that the learned potential PET-MAD proposed. Each semilocal functional has its own relaxations, and any other method is a single point on those of r²SCAN+rVV10. The nearest checks against measurements follow, for r²SCAN+rVV10. The tetragonal phase's energy over the monoclinic's at 0 K, against the heats of that change in hot HfO2 and ZrO2: 28% too high on 2 values (mark 30%); the change is 98% off. This missed our marks. Whether the dopants with which one lab found a high remanent polarisation (Y, La, Sr, Ba, Nd, Sm and Er) favour polar over monoclinic HfO2, at 6.25%, more than those with a low one (Al, Ga, In, Mg, Co and Ni): 42 of 42 pairs go the right way. This met our marks. The order within either group wasn't tested. Which way HfO2's phases move with more Y, Sr, Ba, Mg or Ce, against experiment: 5 of 6 go the right way. This met our marks. The wrong one is Mg's."], "members": [{"member": "Hf0.5Zr0.5O2", "r²SCAN+rVV10": -52.2, "r²SCAN": -67.5, "PBEsol": -68.5, "LDA": -57.5, "HSE06": -77.7}, {"member": "HfO2", "r²SCAN+rVV10": -58.1, "r²SCAN": -73.9, "PBEsol": -73.3, "LDA": -63.0, "HSE06": -82.4}, {"member": "ZrO2", "r²SCAN+rVV10": -46.5, "r²SCAN": -60.8, "PBEsol": -63.3, "LDA": -51.1, "HSE06": -71.9}], "agreement": {"margin": 2.0, "all methods": {"on_each_member's_sign": {"agree": 3, "disagree": 0}, "on_each_pair's_order": {"agree": 3, "disagree": 0}}, "r²SCAN against r²SCAN+rVV10": {"on_each_member's_sign": {"agree": 3, "disagree": 0}, "on_each_pair's_order": {"agree": 3, "disagree": 0}, "mean_difference": -15.1, "mean_absolute_difference_as_percent_of_the_mean_size": 29.0, "mean_absolute_difference_in_changes_between_members_as_percent_of_their_mean_size": 12.9}, "PBEsol against r²SCAN+rVV10": {"on_each_member's_sign": {"agree": 3, "disagree": 0}, "on_each_pair's_order": {"agree": 3, "disagree": 0}, "mean_difference": -16.1, "mean_absolute_difference_as_percent_of_the_mean_size": 30.8, "mean_absolute_difference_in_changes_between_members_as_percent_of_their_mean_size": 13.8}, "LDA against r²SCAN+rVV10": {"on_each_member's_sign": {"agree": 3, "disagree": 0}, "on_each_pair's_order": {"agree": 3, "disagree": 0}, "mean_difference": -4.93, "mean_absolute_difference_as_percent_of_the_mean_size": 9.4, "mean_absolute_difference_in_changes_between_members_as_percent_of_their_mean_size": 6.0}, "HSE06 against r²SCAN+rVV10": {"on_each_member's_sign": {"agree": 3, "disagree": 0}, "on_each_pair's_order": {"agree": 3, "disagree": 0}, "mean_difference": -25.1, "mean_absolute_difference_as_percent_of_the_mean_size": 48.0, "mean_absolute_difference_in_changes_between_members_as_percent_of_their_mean_size": 10.3}}}, {"quantity": "the tetragonal (P4₂/nmc) phase's energy over the polar phase's, in meV per formula unit", "methods_and_checks": ["DFT, from structures that the learned potential PET-MAD proposed. Each semilocal functional has its own relaxations, and any other method is a single point on those of r²SCAN+rVV10. The nearest checks against measurements follow, for r²SCAN+rVV10. The tetragonal phase's energy over the monoclinic's at 0 K, against the heats of that change in hot HfO2 and ZrO2: 28% too high on 2 values (mark 30%); the change is 98% off. This missed our marks. Whether the dopants with which one lab found a high remanent polarisation (Y, La, Sr, Ba, Nd, Sm and Er) favour polar over monoclinic HfO2, at 6.25%, more than those with a low one (Al, Ga, In, Mg, Co and Ni): 42 of 42 pairs go the right way. This met our marks. The order within either group wasn't tested. Which way HfO2's phases move with more Y, Sr, Ba, Mg or Ce, against experiment: 5 of 6 go the right way. This met our marks. The wrong one is Mg's."], "members": [{"member": "Hf0.5Zr0.5O2", "note": "Its own record lists a doubt. The cell that is listed as tetragonal is so only on average. It has distorted with the cell's own period, and only 35% of the Hf and Zr that could have eight bonds keep them. An undistorted tetragonal phase would lie higher. In LDA, the tetragonal phase distorted past our own limits for counting it as that phase.", "r²SCAN+rVV10": 31.5, "r²SCAN": 23.8, "PBEsol": 30.7, "HSE06": 21.6}, {"member": "HfO2", "note": "Its own record lists a doubt. The cell that is listed as tetragonal is so only on average. It has distorted with the cell's own period, and only 31% of the Hf and Zr that could have eight bonds keep them. An undistorted tetragonal phase would lie higher.", "r²SCAN+rVV10": 48.3, "r²SCAN": 39.0, "PBEsol": 44.3, "LDA": 40.6, "HSE06": 33.6}, {"member": "ZrO2", "note": "Its own record lists a doubt. Of the Hf and Zr that could have eight bonds in the tetragonal cell, fewer keep them in r²SCAN (35%) than in r²SCAN+rVV10 (88%). So that cell has distorted there, and part of the difference between the functionals is one of structure.", "r²SCAN+rVV10": 20.7, "PBEsol": 21.1, "LDA": 7.5, "HSE06": 25.1}]}, {"quantity": "the polar phase's gap, in eV", "methods_and_checks": ["DFT, from structures that the learned potential PET-MAD proposed. Each semilocal functional has its own relaxations, and any other method is a single point on those of r²SCAN+rVV10. The gap counts a defect's level. The nearest checks against measurements follow. The HSE06 gap, against a film of Hf0.5Zr0.5O2: 6% too high on 1 value (mark 10%). This met our marks."], "members": [{"member": "Hf0.5Zr0.5O2", "r²SCAN+rVV10": 3.97, "r²SCAN": 4.0, "PBEsol": 3.49, "LDA": 3.47, "HSE06": 5.06}, {"member": "HfO2", "r²SCAN+rVV10": 3.92, "r²SCAN": 3.97, "PBEsol": 3.46, "LDA": 3.41, "HSE06": 5.02}, {"member": "ZrO2", "r²SCAN+rVV10": 4.06, "r²SCAN": 4.08, "PBEsol": 3.57, "LDA": 3.56, "HSE06": 5.17}], "agreement": {"margin": 0.03, "all methods": {"on_each_member's_sign": {"agree": 3, "disagree": 0}, "on_each_pair's_order": {"agree": 2, "disagree": 0, "too_close_to_tell": 1}}, "r²SCAN against r²SCAN+rVV10": {"on_each_member's_sign": {"agree": 3, "disagree": 0}, "on_each_pair's_order": {"agree": 2, "disagree": 0, "too_close_to_tell": 1}, "mean_difference": 0.0333, "mean_absolute_difference_as_percent_of_the_mean_size": 0.8, "mean_absolute_difference_in_changes_between_members_as_percent_of_their_mean_size": 21.4}, "PBEsol against r²SCAN+rVV10": {"on_each_member's_sign": {"agree": 3, "disagree": 0}, "on_each_pair's_order": {"agree": 2, "disagree": 0, "too_close_to_tell": 1}, "mean_difference": -0.477, "mean_absolute_difference_as_percent_of_the_mean_size": 12.0, "mean_absolute_difference_in_changes_between_members_as_percent_of_their_mean_size": 21.4}, "LDA against r²SCAN+rVV10": {"on_each_member's_sign": {"agree": 3, "disagree": 0}, "on_each_pair's_order": {"agree": 3, "disagree": 0}, "mean_difference": -0.503, "mean_absolute_difference_as_percent_of_the_mean_size": 12.6, "mean_absolute_difference_in_changes_between_members_as_percent_of_their_mean_size": 7.1}, "HSE06 against r²SCAN+rVV10": {"on_each_member's_sign": {"agree": 3, "disagree": 0}, "on_each_pair's_order": {"agree": 3, "disagree": 0}, "mean_difference": 1.1, "mean_absolute_difference_as_percent_of_the_mean_size": 27.6, "mean_absolute_difference_in_changes_between_members_as_percent_of_their_mean_size": 14.3}}}, {"quantity": "the barrier to uniform reversal by the tetragonal structure, in meV per formula unit", "methods_and_checks": ["DFT, from structures that the learned potential PET-MAD proposed. Each semilocal functional has its own relaxations, and any other method is a single point on those of r²SCAN+rVV10. A barrier is its top over the starting state, so it leaves out the larger climb from any lower structure on the way. Barriers have no measured values. The nearest checks against measurements follow, for r²SCAN+rVV10. The steepest slope of a uniform reversal's energy against its polarisation, on the route where it's least, against the coercive fields along c of (111) HfO2 films with Ce, Y or Zr: 7.7 times as large on 5 values (mark 50%). This missed our marks. Films switch by nuclei and moving walls."], "members": [{"member": "Hf0.5Zr0.5O2", "note": "Its own record lists a doubt. In r²SCAN the band by the tetragonal structure doubles back, so its top (49.6 meV per formula unit) isn't counted as this route's barrier.", "r²SCAN+rVV10": 52.5, "PBEsol": 51.1, "LDA": 47.7, "HSE06": 47.6}, {"member": "HfO2", "r²SCAN+rVV10": 68.9, "r²SCAN": 66.7, "PBEsol": 64.3, "LDA": 62.8, "HSE06": 64.0}, {"member": "ZrO2", "r²SCAN+rVV10": 33.9, "r²SCAN": 33.1, "PBEsol": 34.9, "LDA": 34.7, "HSE06": 32.0}], "agreement": {"margin": 2.0, "all methods": {"on_each_member's_sign": {"agree": 3, "disagree": 0}, "on_each_pair's_order": {"agree": 3, "disagree": 0}}, "PBEsol against r²SCAN+rVV10": {"on_each_member's_sign": {"agree": 3, "disagree": 0}, "on_each_pair's_order": {"agree": 3, "disagree": 0}, "mean_difference": -1.67, "mean_absolute_difference_as_percent_of_the_mean_size": 4.5, "mean_absolute_difference_in_changes_between_members_as_percent_of_their_mean_size": 16.0}, "LDA against r²SCAN+rVV10": {"on_each_member's_sign": {"agree": 3, "disagree": 0}, "on_each_pair's_order": {"agree": 3, "disagree": 0}, "mean_difference": -3.37, "mean_absolute_difference_as_percent_of_the_mean_size": 7.5, "mean_absolute_difference_in_changes_between_members_as_percent_of_their_mean_size": 19.7}, "HSE06 against r²SCAN+rVV10": {"on_each_member's_sign": {"agree": 3, "disagree": 0}, "on_each_pair's_order": {"agree": 3, "disagree": 0}, "mean_difference": -3.9, "mean_absolute_difference_as_percent_of_the_mean_size": 7.5, "mean_absolute_difference_in_changes_between_members_as_percent_of_their_mean_size": 8.6}, "r²SCAN against r²SCAN+rVV10": {"on_each_member's_sign": {"agree": 2, "disagree": 0}, "on_each_pair's_order": {"agree": 1, "disagree": 0}, "mean_difference": -1.5, "mean_absolute_difference_as_percent_of_the_mean_size": 2.9, "mean_absolute_difference_in_changes_between_members_as_percent_of_their_mean_size": 4.0}}}, {"quantity": "the barrier to uniform reversal across the cation planes, in meV per formula unit", "methods_and_checks": ["DFT, from structures that the learned potential PET-MAD proposed. Each semilocal functional has its own relaxations, and any other method is a single point on those of r²SCAN+rVV10. A barrier is its top over the starting state, so it leaves out the larger climb from any lower structure on the way. Barriers have no measured values. The nearest checks against measurements follow, for r²SCAN+rVV10. The steepest slope of a uniform reversal's energy against its polarisation, on the route where it's least, against the coercive fields along c of (111) HfO2 films with Ce, Y or Zr: 7.7 times as large on 5 values (mark 50%). This missed our marks. Films switch by nuclei and moving walls."], "members": [{"member": "Hf0.5Zr0.5O2", "r²SCAN+rVV10": 144.0, "r²SCAN": 154.9, "PBEsol": 142.6, "LDA": 140.1, "HSE06": 171.7}, {"member": "HfO2", "r²SCAN+rVV10": 158.6, "r²SCAN": 169.7, "PBEsol": 155.4, "LDA": 152.8, "HSE06": 184.9}, {"member": "ZrO2", "r²SCAN+rVV10": 129.5, "r²SCAN": 140.9, "PBEsol": 130.8, "LDA": 128.7, "HSE06": 159.1}], "agreement": {"margin": 2.0, "all methods": {"on_each_member's_sign": {"agree": 3, "disagree": 0}, "on_each_pair's_order": {"agree": 3, "disagree": 0}}, "r²SCAN against r²SCAN+rVV10": {"on_each_member's_sign": {"agree": 3, "disagree": 0}, "on_each_pair's_order": {"agree": 3, "disagree": 0}, "mean_difference": 11.1, "mean_absolute_difference_as_percent_of_the_mean_size": 7.7, "mean_absolute_difference_in_changes_between_members_as_percent_of_their_mean_size": 1.7}, "PBEsol against r²SCAN+rVV10": {"on_each_member's_sign": {"agree": 3, "disagree": 0}, "on_each_pair's_order": {"agree": 3, "disagree": 0}, "mean_difference": -1.1, "mean_absolute_difference_as_percent_of_the_mean_size": 1.4, "mean_absolute_difference_in_changes_between_members_as_percent_of_their_mean_size": 15.5}, "LDA against r²SCAN+rVV10": {"on_each_member's_sign": {"agree": 3, "disagree": 0}, "on_each_pair's_order": {"agree": 3, "disagree": 0}, "mean_difference": -3.5, "mean_absolute_difference_as_percent_of_the_mean_size": 2.4, "mean_absolute_difference_in_changes_between_members_as_percent_of_their_mean_size": 17.2}, "HSE06 against r²SCAN+rVV10": {"on_each_member's_sign": {"agree": 3, "disagree": 0}, "on_each_pair's_order": {"agree": 3, "disagree": 0}, "mean_difference": 27.9, "mean_absolute_difference_as_percent_of_the_mean_size": 19.3, "mean_absolute_difference_in_changes_between_members_as_percent_of_their_mean_size": 11.3}}}, {"quantity": "the barrier on the lowest free path found, in meV per formula unit", "methods_and_checks": ["DFT, from structures that the learned potential PET-MAD proposed. Each semilocal functional has its own relaxations, and any other method is a single point on those of r²SCAN+rVV10. A barrier is its top over the starting state, so it leaves out the larger climb from any lower structure on the way. On a free path the rows of atoms needn't reverse in step, so its barrier depends on the cell's size. The main method is r²SCAN+rVV10. The other methods have only the saddle that is highest in the main one. Barriers have no measured values. The nearest checks against measurements follow, for r²SCAN+rVV10. The steepest slope of a uniform reversal's energy against its polarisation, on the route where it's least, against the coercive fields along c of (111) HfO2 films with Ce, Y or Zr: 7.7 times as large on 5 values (mark 50%). This missed our marks. Films switch by nuclei and moving walls."], "members": [{"member": "Hf0.5Zr0.5O2", "r²SCAN+rVV10": 40.3, "r²SCAN": 38.2, "PBEsol": 38.3, "LDA": 32.9, "HSE06": 36.7}, {"member": "HfO2", "note": "Its own record lists a doubt. In r²SCAN no saddle was found near the free path's top, so it has no value there.", "r²SCAN+rVV10": 48.2, "PBEsol": 45.2, "LDA": 45.9}, {"member": "ZrO2", "note": "Its own record lists a doubt. In LDA no saddle was found near the free path's top, so it has no value there.", "r²SCAN+rVV10": 23.5, "r²SCAN": 24.4, "PBEsol": 24.2, "HSE06": 24.9}]}, {"quantity": "the polarisation that reverses by the tetragonal structure, in μC/cm²", "methods_and_checks": ["DFT, from structures that the learned potential PET-MAD proposed. Each semilocal functional has its own relaxations, and any other method is a single point on those of r²SCAN+rVV10. The nearest checks against measurements follow, for r²SCAN+rVV10. The polarisation by the tetragonal route, against spontaneous ones inferred from Y-doped HfO2 films: 12% off on 3 values (mark 20%). This met our marks. That polarisation, against √3 times the remanent one of (111) HfO2 films with Ce, Y or Zr: 2.1 times as large on 5 values (mark 20%); the changes are 46% off; 2 of 2 go the right way. This missed our marks. A remanent value counts only the part of a film that is polar and switches."], "members": [{"member": "Hf0.5Zr0.5O2", "r²SCAN+rVV10": 53.0, "r²SCAN": 50.6, "PBEsol": 53.5, "LDA": 56.1}, {"member": "HfO2", "r²SCAN+rVV10": 53.3, "r²SCAN": 50.8, "PBEsol": 53.5, "LDA": 56.3}, {"member": "ZrO2", "r²SCAN+rVV10": 51.5, "r²SCAN": 49.2, "PBEsol": 52.3, "LDA": 54.6}], "agreement": {"margin": 0.3, "all methods": {"on_each_member's_sign": {"agree": 3, "disagree": 0}, "on_each_pair's_order": {"agree": 2, "disagree": 0, "too_close_to_tell": 1}}, "r²SCAN against r²SCAN+rVV10": {"on_each_member's_sign": {"agree": 3, "disagree": 0}, "on_each_pair's_order": {"agree": 2, "disagree": 0, "too_close_to_tell": 1}, "mean_difference": -2.4, "mean_absolute_difference_as_percent_of_the_mean_size": 4.6, "mean_absolute_difference_in_changes_between_members_as_percent_of_their_mean_size": 11.1}, "PBEsol against r²SCAN+rVV10": {"on_each_member's_sign": {"agree": 3, "disagree": 0}, "on_each_pair's_order": {"agree": 2, "disagree": 0, "too_close_to_tell": 1}, "mean_difference": 0.5, "mean_absolute_difference_as_percent_of_the_mean_size": 1.0, "mean_absolute_difference_in_changes_between_members_as_percent_of_their_mean_size": 33.3}, "LDA against r²SCAN+rVV10": {"on_each_member's_sign": {"agree": 3, "disagree": 0}, "on_each_pair's_order": {"agree": 2, "disagree": 0, "too_close_to_tell": 1}, "mean_difference": 3.07, "mean_absolute_difference_as_percent_of_the_mean_size": 5.8, "mean_absolute_difference_in_changes_between_members_as_percent_of_their_mean_size": 5.6}}}, {"quantity": "the polarisation that reverses across the cation planes, in μC/cm²", "methods_and_checks": ["DFT, from structures that the learned potential PET-MAD proposed. Each semilocal functional has its own relaxations, and any other method is a single point on those of r²SCAN+rVV10. The nearest checks against measurements follow, for r²SCAN+rVV10. The polarisation by the tetragonal route, against spontaneous ones inferred from Y-doped HfO2 films: 12% off on 3 values (mark 20%). This met our marks. That polarisation, against √3 times the remanent one of (111) HfO2 films with Ce, Y or Zr: 2.1 times as large on 5 values (mark 20%); the changes are 46% off; 2 of 2 go the right way. This missed our marks. A remanent value counts only the part of a film that is polar and switches."], "members": [{"member": "Hf0.5Zr0.5O2", "r²SCAN+rVV10": 68.0, "r²SCAN": 69.7, "PBEsol": 67.9, "LDA": 67.4}, {"member": "HfO2", "r²SCAN+rVV10": 68.6, "r²SCAN": 70.4, "PBEsol": 68.6, "LDA": 68.0}, {"member": "ZrO2", "r²SCAN+rVV10": 68.9, "r²SCAN": 70.4, "PBEsol": 68.7, "LDA": 68.5}], "agreement": {"margin": 0.3, "all methods": {"on_each_member's_sign": {"agree": 3, "disagree": 0}, "on_each_pair's_order": {"agree": 2, "disagree": 0, "too_close_to_tell": 1}}, "r²SCAN against r²SCAN+rVV10": {"on_each_member's_sign": {"agree": 3, "disagree": 0}, "on_each_pair's_order": {"agree": 2, "disagree": 0, "too_close_to_tell": 1}, "mean_difference": 1.67, "mean_absolute_difference_as_percent_of_the_mean_size": 2.4, "mean_absolute_difference_in_changes_between_members_as_percent_of_their_mean_size": 33.3}, "PBEsol against r²SCAN+rVV10": {"on_each_member's_sign": {"agree": 3, "disagree": 0}, "on_each_pair's_order": {"agree": 2, "disagree": 0, "too_close_to_tell": 1}, "mean_difference": -0.1, "mean_absolute_difference_as_percent_of_the_mean_size": 0.1, "mean_absolute_difference_in_changes_between_members_as_percent_of_their_mean_size": 22.2}, "LDA against r²SCAN+rVV10": {"on_each_member's_sign": {"agree": 3, "disagree": 0}, "on_each_pair's_order": {"agree": 2, "disagree": 0, "too_close_to_tell": 1}, "mean_difference": -0.533, "mean_absolute_difference_as_percent_of_the_mean_size": 0.8, "mean_absolute_difference_in_changes_between_members_as_percent_of_their_mean_size": 22.2}}}]}